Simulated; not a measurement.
{"formula": "Tl2AgPaTe4", "space_group": "P2/m", "property": "refractive index and optical absorption", "method": {"name": "r²SCAN+rVV10 by independent particles, moved to HSE06's gap, without excitons, local fields, phonons or spin–orbit coupling", "program": "dft", "known_error": "In our tests on 54 crystals with direct gaps over 1.2 eV, it missed the refractive index measured below the gap by 3% on average, while Abbe numbers were about a quarter too high, and absorption near the edge was often only half the measured."}, "notes": ["The onsets share the error of HSE06's gap. In our three tests on gaps that end in an empty f level, HSE06 without spin–orbit coupling lay 0 to 1.1 eV above the measured optical gap.", "Coordinates of k are in the reciprocal axes of the conventional cell.", "The remaining notes are on the crystal's structure and ground state.", "Few compounds of Pa have been made, so a missing competing phase is likelier than usual.", "The ground state's two gaps alone don't show whether spin–orbit coupling has inverted the bands.", "r²SCAN+rVV10 puts Cu's and Ag's filled d levels too high, so such a compound's gap is typically 0.6 to 1.1 eV too narrow, and can close.", "With spin–orbit coupling a gap in r²SCAN+rVV10 is usually too narrow, unless the bands are inverted, so it needn't be nearer the real one than the gap without."], "caution": "Some of these results are doubtful; see the notes after them.", "values": {"refractive_index_at_long_wavelengths": 3.47, "electronic_permittivity": 12.1, "refractive_index_at_589_nm": 3.81, "refractive_index_at_589_nm_by_polarisation": {"along b": 3.6, "perpendicular to the bc plane": 3.75, "along c": 4.08}, "birefringence_at_long_wavelengths": 0.38, "birefringence_at_589_nm": 0.479, "abbe_number": null, "onset_of_direct_absorption_at_1_per_μm_eV": 1.11, "onset_above_band_gap_eV": 0.29, "onset_of_direct_absorption_at_10_per_μm_eV": 1.66, "direct_absorption_at_589_nm_per_μm": 20, "efficiency_of_an_ideal_solar_cell_0.5_μm_thick_by_direct_absorption_percent": 21.4}, "structure": {"cell": {"a": 7.221, "b": 4.437, "c": 8.52, "beta": 107.69}, "sites": [["Tl", "1a", 0, 0, 0], ["Tl", "1e", 0.5, 0.5, 0], ["Ag", "1f", 0, 0.5, 0.5], ["Pa", "1g", 0.5, 0, 0.5], ["Te", "2m", 0.2442, 0, 0.7109], ["Te", "2n", 0.2642, 0.5, 0.2844]], "relaxed_in": "r²SCAN+rVV10", "starting_structure": "a calculated one from the Alexandria database"}, "ground_state": {"method": "r²SCAN+rVV10", "program": "dft", "energy_above_hull_meV_per_atom": 54, "magnetic_order": "none"}, "notes_on_the_results": {"notes": ["Every transition is moved up by 0.63 eV, which makes the least direct gap 0.99 eV, as in HSE06. The band gap in HSE06 is 0.81 eV, and without phonons nothing is absorbed between the two.", "The transition across r²SCAN+rVV10's least direct gap, at the zone-boundary point k = (0.5, 0.5, −0.5), is weak: its Kane energy 2|p|²/m is 0.09 eV, as a mean over polarisations. The first transition at that point whose mean Kane energy is 1 eV or more lies 1.73 eV higher.", "Some polarisation reaches 1 per μm at 1.01 eV, and at 1.23 eV all of them do, a spread of 0.22 eV. The first polarisation lies at 35° from a and the last along b, 90° apart.", "Up to 8 eV, the mean ε₂, smoothed by 0.1 eV, has peaks of 15 at 3.6 eV and 15 at 4.9 eV.", "Light of 589 nm lies above the direct gap, so the index there is the real part of a complex one, which we haven't tested and which can change fast with the wavelength. The mean index rises by 0.0075 from 656 to 486 nm, for an Abbe number of 374.8, which doesn't count, since the crystal absorbs at or near those wavelengths.", "Sunlight (AM1.5G) offers 53.5 mA/cm² above the band gap of 0.81 eV, of which a film 500 nm thick on a mirror, with no reflection at its front, absorbs 44.3 by direct transitions. With only the radiative loss of a perfect absorber with that gap, a film's efficiency would be 21.4%. That is as uncertain as the absorption near the edge.", "The shift exceeds the gap that it corrects, so the strength of the absorption near the edge is uncertain. If p, d or f levels of Tl, Pa and Te form a band edge, spin–orbit coupling mixes them, which can brighten a weak or forbidden transition, though not one that parity forbids, and can shrink the spread between polarisations. r²SCAN+rVV10 misplaces the f levels of Pa, so the transitions from or to them are unreliable.", "Spin–orbit coupling, which is left out, narrows the least direct gap by 0.18 eV, and may move the onsets by as much.", "Spin–orbit coupling may invert these bands, which would make this spectrum's edge false."]}, "run_times": {"this_property": ["HSE06 single point with band energies, 2 runs (8 atoms, 72 k-points): 2.5 min (bands at 9 k-points) and 5.7 min (bands at 5 k-points) on 16 vCPUs.", "HSE06 single point (8 atoms, 72 k-points): 2.0 min on 16 vCPUs (Intel Xeon).", "r²SCAN+rVV10 single point with independent-particle optics (8 atoms, 140 k-points, 70-point k-mesh for the optics, 119 bands, k·p interpolation between the k-points): 42 s on 4 vCPUs (AMD EPYC).", "r²SCAN+rVV10 single point with independent-particle optics (8 atoms, 140 k-points, 1 k-point for the optics, 24 empty bands): 57 s on 4 vCPUs (Intel Xeon).", "Together these used 2.8 vCPU-hours."]}}